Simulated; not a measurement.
{"formula": "V2Mo", "space_group": "I4/mmm", "property": "orbital make-up of the electronic states", "method": {"name": "r²SCAN, with Löwdin's projections of the states", "program": "our DFT code", "known_error": "In our tests on 61 crystals, our DFT code and VASP agreed within 0.05 eV on a centre and 1 point on a share nine times in ten, but another choice of orbitals often changes a share by 10 to 60% of itself, and typically moves a centre by 0.1 eV, or by 0.3 for an early metal's d and 0.7 for a metal's p."}, "notes": ["Our DFT code projects the states on free atoms' orbitals, made orthogonal by Löwdin's method, and our own script averages over energy, so counts and shares are approximate.", "A shell's centre is the mean energy of the middle 80% of its filled states, over all its element's atoms, and its marks are the means around their 10% and 90% points. Its count includes its share of the bonds, so a formally empty shell has one too.", "Energies are from the Fermi level, and states are counted down to −17 eV. A shell may have gaps between its marks, so its centre is a mean and needn't be a level. Weight in a distant band can pull a mark far out, and the centre too.", "Densities of states are of both spins, and are converged to about 5%, except beside narrow peaks and in dips. Those at the Fermi level are averaged over about 0.1 eV, so beside a steep edge they take in its tail.", "The rest of the states lies in shells that aren't named, such as most elements' outer s, or in no orbital, as between the atoms. Most metals' empty p shells aren't projected on, so their neighbours' counts and shares take in part of that weight."], "values": {"filled_shells": {"V 3d": {"electrons_per_atom": 3.9, "centre_eV": -1.43, "lower_mark_eV": -3.3, "upper_mark_eV": -0.3}, "Mo 4d": {"electrons_per_atom": 5.4, "centre_eV": -2.15, "lower_mark_eV": -3.7, "upper_mark_eV": -0.5}}, "states_at_the_fermi_level_per_eV_per_atom": 1.21, "mean_states_per_eV_per_atom_in_ranges_from_the_fermi_level": {"−1.5 to 0 eV": 1.54, "−0.3 to 0 eV": 1.47, "0 to 0.3 eV": 0.87, "0 to 1.5 eV": 0.62}, "shares_at_the_fermi_level_percent": {"V 3d": 66, "Mo 4d": 20, "the rest": 13}, "states_at_the_fermi_level_per_eV_per_atom_of_its_element": {"V 3d": 1.2, "Mo 4d": 0.74}}, "structure": {"cell": {"a": 3.034, "c": 9.085}, "sites": [["V", "4e", 0, 0, 0.3339], ["Mo", "2a", 0, 0, 0]], "relaxed_in": "r²SCAN", "starting_structure": "a calculated one from the Alexandria database"}, "ground_state": {"method": "r²SCAN", "program": "our DFT code", "energy_above_hull_meV_per_atom": 12, "magnetic_order": "none"}, "notes_on_the_results": {"notes": ["Within 1.5 eV of the Fermi level the density of states, per eV and atom and averaged over about 0.1 eV, is highest (1.95) at −0.45 eV. It stays above half of that from −2.08 to +0.08 eV, which reaches beyond those 1.5 eV. Within 1.5 eV of the Fermi level it is lowest (0.42) at +0.50 eV."]}, "run_times": {"this_property": ["Our DFT code, r²SCAN single point with density of states (3 atoms, 12×12×12 k-mesh, 23×23×23 k-mesh for the density of states): 18 s on 4 vCPUs (AMD EPYC)."]}}